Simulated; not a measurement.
{"formula": "Ba2Cu3O5", "space_group": "Immm", "property": "surface energy and work function", "of": {"face": "(0 0 1)", "terminations": ["Cu, with O at 0.44 Å beneath it as cut", "Ba, with O at 0.11 Å beneath it as cut"]}, "method": {"name": "r²SCAN on a slab", "program": "dft", "known_error": "In our r²SCAN tests on four faces of Fe and Ni, work functions were 0.25 to 1.0 eV too low, and Fe's mean surface energy matched measurement; other magnets' are untested."}, "notes": ["The slab was started in the crystal's magnetic order, and no other was tried at the face.", "The surface stress is rough: in our test on one face of a metal, it went from 0.8 to 1.9 N/m with the mesh and the thickness.", "The moments are sizes, for each element's outermost atoms, however deep those lie. Each is within a sphere whose radius is about 0.4 of its atom's shortest bond, so a change in that bond at the face changes the value by that alone.", "The cut breaks 26.6 Ba–O (3.13 to 3.33 Å) and 6.7 Cu–O (2.18 Å) bonds per nm², for the two new faces together.", "The slab's two sides differ, so its energy and stress are their means, and any pair of numbers is in the order of the terminations.", "The slab is bare and stoichiometric. A learned potential (PET-OMat) chose its cut and starting positions, from which r²SCAN relaxed it, with its middle held. A reconstruction may have been missed, and no other thickness was tried.", "The remaining notes are on the crystal's structure and ground state.", "Without a U, r²SCAN can turn an insulating oxide or halide with moments into a metal.", "r²SCAN can give a metal moments that are too large, or that the real one lacks, and can choose the wrong order."], "caution": "Some of these results are doubtful; see the notes after them.", "structure": {"cell": {"a": 3.775, "b": 3.98, "c": 18.369}, "sites": [["Ba", "4i", 0, 0, 0.3907], ["Cu", "2a", 0, 0, 0], ["Cu", "4i", 0, 0, 0.2216], ["O", "2d", 0.5, 0, 0.5], ["O", "4i", 0, 0, 0.103], ["O", "4j", 0.5, 0, 0.2547]], "relaxed_in": "r²SCAN", "starting_structure": "a calculated one from the Open Quantum Materials Database", "slab": {"atoms": 40, "thickness_A": 18.4, "surface_cell": {"a": 3.77, "b": 7.96, "gamma": 90.0}}}, "values": {"mean_surface_energy_J_per_m2": 0.49, "work_function_eV": [4.26, 1.77], "mean_tensile_surface_stress_averaged_over_directions_N_per_m": 1.2, "outer_atoms_move_out_from_slab_middle_A": [{"Cu": 0.02}, {"Ba": -0.07}], "moment_within_spheres_of_topmost_atoms_μB": [{"Cu": 0.47}, {"Cu": 0.21}], "their_moment_within_spheres_in_the_crystal_μB": [{"Cu": 0.47}, {"Cu": 0.0}]}, "ground_state": {"method": "r²SCAN", "program": "dft", "energy_above_hull_meV_per_atom": 53, "magnetic_order": "antiferromagnetic"}, "notes_on_the_results": {"notes": ["Those differ slightly, which adds to the error of any difference between the runs, and can by itself fail a check.", "The remaining notes are on the crystal's structure and ground state.", "Another structure of this formula, one built by analogy in space group Cmmm, lies 24 meV per atom below the crystal."]}, "run_times": {"this_property": ["The learned potential PET-OMat, first guess at the structure, which DFT may not use (20 atoms): 7 s on 4 vCPUs (AMD EPYC).", "The learned potential PET-OMat, screening and relaxations of candidate slabs, 4 runs: from 63 s (at most 96 atoms, 1 face) to 4.9 min (at most 96 atoms, 10 faces) on 16 vCPUs, summing to 12 min.", "r²SCAN relaxation in a fixed cell, 3 runs (spin-polarised, cell with vacuum, 6 steps): from 3.5 min (60 atoms, 20 k-points) to 5.9 min (40 atoms, 40 k-points) on 16 vCPUs, summing to 14 min.", "r²SCAN single point, 8 runs (spin-polarised): from 3.1 min (20 atoms, 756 k-points) to 15 min (80 atoms, 48 k-points, cell with vacuum) on 16 vCPUs (Intel Xeon), summing to 56 min.", "r²SCAN relaxation in a fixed cell, with its SCF unconverged (80 atoms, 20 k-points, spin-polarised, cell with vacuum): 94 min on 16 vCPUs (Intel Xeon).", "r²SCAN relaxation in a fixed cell (80 atoms, 20 k-points, spin-polarised, cell with vacuum, 11 steps): 8.1 h on 32 vCPUs (Intel Xeon).", "Together these used 306 vCPU-hours.", "These runs were for 4 cuts of its faces together."]}}